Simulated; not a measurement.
{"formula": "BaTiO3", "space_group": "C222_1", "property": "relaxed structure and formation energy", "method": {"name": "r²SCAN", "program": "dft", "known_error": "On oxides and halides in our tests, it missed measured formation enthalpies by 0.07 eV per atom and volumes by 1% on average. Its competing phases and elements may have used any of our builds. Put on one zero, their energies agreed within 0.13 meV per atom in nine of ten, but about one magnetic run in fifty ended in another state."}, "notes": ["A learned potential took the relaxation's first steps, and DFT finished it. No distortion of lower symmetry was looked for, except any that an order of spins or orbitals brings, so the crystal may be unstable against one.", "The hull is built from a list of measured and predicted phases of these elements, in the same method. Most of those were relaxed by a learned potential and then loosely by DFT, which in a few left the potential's cell as it was.", "In our tests the cohesive energies of 22 transition metals missed by 0.4 eV per atom on average, and a compound carries its elements' errors in proportion.", "A label such as Ba1 counts that element's sites, in the structure's order.", "The formation energy is relative to bcc Ba, ω-Ti (lower in r²SCAN than its usual form) and O₂ molecules.", "A real form can lie above another if it is made at high pressure or temperature. DFT can also misrank two forms, as r²SCAN puts rutile above anatase, and hcp Co above bcc.", "The gap in r²SCAN is typically 20 to 30% too narrow, by our tests."], "values": {"formation_energy_eV_per_atom": -3.402, "energy_above_hull_meV_per_atom": 6, "cohesive_energy_eV_per_atom": 6.45, "band_gap_eV": 2.51, "gap_is_direct": true, "least_direct_gap_eV": 2.51, "density_g_per_cm3": 5.81, "volume_Å3_per_atom": 13.32, "magnetic_order": "none", "dimensions_of_bonding": 3, "is_polar": false, "nearest_neighbours_Å": {"Ti–O": 1.86, "Ba–O": 2.8}, "neighbours": {"Ba1 and Ba2": "12 O at 2.80 to 3.03 Å", "Ti1 and Ti2": "6 O at 1.86 to 2.13 Å [TiO₆ octahedron, uneven bonds, angles 77 to 98°]", "O1": "2 Ti at 1.99 Å (85° apart) and 4 Ba (2 at 2.83 and 2 at 2.89 Å)", "O2 and O4": "2 Ti at 1.88 to 2.08 Å (171 to 172° apart) and 4 Ba at 2.81 to 3.03 Å", "O3": "2 Ti at 1.89 and 2.13 Å (84° apart) and 4 Ba at 2.80 to 2.89 Å", "O5": "2 Ti at 1.86 and 2.12 Å (176° apart) and 4 Ba at 2.84 to 2.94 Å"}, "shortest_distances_of_other_pairs_Å": {"Ti–Ti": 2.7, "Ba–Ti": 3.37, "Ba–Ba": 3.89}, "lowest_mixture_of_other_formulas": [{"formula": "Ba4Ti3O10", "space_group": "Fmm2", "share_of_atoms": 0.68, "formation_energy_eV_per_atom": -3.355, "structure_is_from": "the Materials Project"}, {"formula": "BaTi2O5", "space_group": "Pnma", "share_of_atoms": 0.32, "formation_energy_eV_per_atom": -3.394, "structure_is_from": "the Materials Project"}], "energy_above_that_mixture_meV_per_atom": -35}, "measured": ["Measured at 296 K, in space group P6_3/mmc: a = 5.724 Å and c = 13.965 Å (Akimoto et al., Acta Crystallographica C, 1994; COD 2009488). The relaxed volume is 0.8% larger. The relaxed crystal is less symmetric than the measured one: its cell's shape differs by strains of up to 0.4%, and its atoms are displaced by up to 0.15 Å.", "The measured melting point is 1891 K, by quenching, strip-furnace or thermal techniques, for the crystal whose published structure has space group P6_3/mmc (Rase and Roy, Journal of the American Ceramic Society, 1955).", "Measured on BaTiO3 (P4mm): band gap 3.25 eV.", "Measured on BaTiO3 (tetragonal, P4mm): band gap 3.3 eV.", "Measured on BaTiO3 (P4mm): band gap 3.1 eV (undoped, approximate).", "Measured on BaTiO3 (phase not stated): density 6.017 g/cm³ (annealed commercial powder, X-ray diffraction).", "Measured on BaTiO3 (perovskite, P4mm): density 6.02 g/cm³.", "Measured on BaTiO3 (P4mm): density 6 g/cm³ (300 K).", "Measured on BaTiO3 (P4mm): formation enthalpy -1660 kJ/mol, or -3.441 eV/atom (298 K, Barin's thermochemical tables).", "Measured on BaTiO3 (P4mm): formation enthalpy -1653 kJ/mol (298 K).", "Measured on BaTiO3 (P4mm): formation enthalpy -394.8 kcal/mol.", "Measured on BaTiO3 (tetragonal, P4mm): smallest direct gap 3.13 eV (single crystal, 298 K, from k^2 extrapolation, optical absorption edge).", "Measured on BaTiO3 (tetragonal, P4mm): smallest direct gap 3.05 eV (single crystal, 298 K, from k^2 extrapolation, optical absorption edge).", "Measured on BaTiO3 (R3m): volume 12.84 Å³/atom (diffraction).", "Measured on BaTiO3 (R3m): volume 12.83 Å³/atom (diffraction)."], "structure": {"cell": {"a": 5.764, "b": 9.914, "c": 13.987}, "sites": [["Ba", "4b", 0, 0.0009, 0.25], ["Ba", "8c", 0.0146, 0.3343, 0.0966], ["Ti", "4a", 0.0271, 0, 0], ["Ti", "8c", 0.0237, 0.3314, 0.8461], ["O", "4b", 0, 0.5208, 0.25], ["O", "8c", 0.0004, 0.1644, 0.9196], ["O", "8c", 0.2244, 0.2557, 0.7532], ["O", "8c", 0.2473, 0.0822, 0.0806], ["O", "8c", 0.2489, 0.0844, 0.4191]], "relaxed_in": "r²SCAN", "before_relaxation": {"source": "a calculated one from the Materials Project", "space_group": "C222_1", "cell": {"a": 5.777, "b": 9.95, "c": 14.019}, "sites": [["Ba", "4b", 0, 0.0008, 0.25], ["Ba", "8c", 0.013, 0.334, 0.0963], ["Ti", "4a", 0.0242, 0, 0], ["Ti", "8c", 0.0209, 0.3318, 0.8461], ["O", "4b", 0, 0.5205, 0.25], ["O", "8c", 0.0011, 0.1648, 0.9199], ["O", "8c", 0.2238, 0.2564, 0.7527], ["O", "8c", 0.2478, 0.082, 0.0806], ["O", "8c", 0.2484, 0.084, 0.4192]]}}, "notes_on_the_results": {"notes": ["Through its 12 O, Ba1 shares faces with 6 Ba and 8 Ti, and corners with 12 Ba. Through its 12 O, Ba2 shares faces with 7 Ba and 7 Ti, and corners with 9 Ba and 3 Ti. Through its 6 O, Ti1 shares faces with 8 Ba, and corners with 6 Ti (Ti–O–Ti 171 to 176°). Through its 6 O, Ti2 shares faces with 7 Ba and 1 Ti, and corners with 3 Ba and 3 Ti (Ti–O–Ti 171 to 176°).", "The crystal lies 6 meV per atom above another structure of this formula, a measured one (COD 9016624) in space group R3m. That structure has a formation energy of −3.408 eV per atom and 13.0 Å³ per atom, and is listed with 5 atoms in its primitive cell. On its own mesh of k-points, that structure's gap is 2.9 eV in r²SCAN.", "The BaTi₂O₅ in the mixture lies 4 meV per atom below a measured form, which is in space group C2 (COD 2013673).", "No moments survive from a start with parallel spins.", "The band gap is direct, at Γ."]}, "run_times": {"relaxation_and_ground_state": ["r²SCAN single point (30 atoms, 24 k-points, spin-polarised): 50 s on 4 vCPUs (AMD EPYC).", "r²SCAN single point (30 atoms, 96 k-points): 18 s on 16 vCPUs (AMD EPYC).", "r²SCAN relaxation (30 atoms, 24 k-points, 8 steps): 19 s on 16 vCPUs (AMD EPYC).", "r²SCAN single point with band energies (30 atoms, 24 k-points, bands at 66 k-points): 28 s on 16 vCPUs (AMD EPYC).", "r²SCAN single point with band energies (30 atoms, 24 k-points, bands at 5 k-points): 22 s on 4 vCPUs (AMD EPYC).", "Together these used 22 vCPU-minutes."]}}